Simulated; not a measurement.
{"formula": "Sr3TbRhO6", "space_group": "R-3c", "property": "phonon spectrum", "method": {"name": "harmonic phonons by finite displacements in r²SCAN", "program": "Our DFT code for the forces and phonopy 4.13 for the interpolation, with our own scripts for the force constants and sums", "known_error": "In our tests of r²SCAN on insulators without moments, the highest optical frequency at Γ, without any longitudinal shift, was typically 1.3% from the measured one (91 crystals) and the entropy at 298 K 1.2% (62), with nine in ten within about 6 and 4%, but one soft polar mode was 30% too low."}, "notes": ["The force constants are from frozen waves at 4 distinct wavevectors, on a superlattice that is at least 13 Å across.", "The LO–TO splitting is from Born charges and ε∞ found by perturbation theory in our DFT code with r²SCAN.", "The optical frequencies at Γ are without the shift of the longitudinal modes.", "The sums over the modes are given whether or not the crystal survives to each temperature, and leave out anharmonicity and thermal expansion.", "The sums also lack the part of the 4f electrons that are held in the core.", "An instability between the calculated wavevectors could be missed, as could a weak one to a uniform strain.", "The Debye temperature is that of a Debye spectrum with the same mean frequency, and can lie far from the usual one, which rests on the sound waves.", "The dispersion's lines are in the reciprocal axes of the conventional cell, and run from Γ up to the wave that doubles the primitive cell. A point with * is interpolated, which is least sure for the lowest branches, and can make a real mode imaginary. At ζ = 0 the longitudinal modes have their shift for that direction.", "Wavevectors q are in the reciprocal axes of the conventional cell.", "Our tests of these vibrations against measurement had no crystal with a partly filled 4f shell in the core.", "The remaining notes are on the crystal's structure and ground state.", "Tb is calculated as trivalent, with its 4f electrons held in the core, so their moment and levels are left out. Its PAW file is pslibrary's, regenerated with an added f projector that was set by agreement with VASP.", "Tb's filled 4f level can really lie above the anions' bands, and narrow the gap greatly.", "The gap in r²SCAN is usually too narrow, unless a real 4f level lies inside it."], "structure": {"cell": {"a": 9.785, "c": 11.35}, "sites": [["Sr", "18e", 0.3695, 0, 0.25], ["Tb", "6a", 0, 0, 0.25], ["Rh", "6b", 0, 0, 0], ["O", "36f", 0.0226, 0.1796, 0.3884]], "relaxed_in": "r²SCAN", "starting_structure": "a calculated one from the Materials Project"}, "values": {"has_imaginary_modes": false, "highest_frequency_cm-1": 595, "optical_frequencies_at_gamma_cm-1": [94, 94, 112, 114, 119, 119, 121, 125, 125, 132, 142, 144, 144, 154, 154, 160, 160, 167, 167, 168, 186, 187, 187, 200, 200, 211, 218, 222, 225, 246, 258, 258, 288, 304, 304, 315, 315, 342, 342, 369, 369, 378, 378, 388, 388, 390, 397, 411, 411, 449, 477, 483, 483, 485, 514, 514, 525, 525, 533, 533, 536, 545, 578], "highest_longitudinal_frequency_at_gamma_cm-1": 595, "frequencies_at_zone_boundary_cm-1": {"q = (1/2, 0, 1/2)": [65, 65, 75, 75, 114, 114, 118, 118, 126, 126, 128, 128, 134, 134, 139, 139, 142, 142, 156, 156, 167, 167, 182, 182, 187, 187, 195, 195, 198, 198, 245, 245, 264, 264, 268, 268, 295, 295, 330, 330, 341, 341, 377, 377, 382, 382, 387, 387, 397, 397, 414, 414, 476, 476, 497, 497, 502, 502, 511, 511, 525, 525, 566, 566, 570, 570], "q = (0, 1/2, 1)": [76, 88, 88, 104, 106, 107, 108, 112, 116, 120, 128, 131, 134, 135, 145, 147, 148, 155, 160, 165, 169, 171, 176, 182, 184, 184, 184, 191, 192, 203, 229, 231, 240, 268, 270, 274, 292, 308, 315, 337, 342, 346, 360, 377, 378, 381, 394, 395, 400, 400, 407, 431, 476, 480, 491, 493, 497, 509, 511, 518, 537, 538, 547, 547, 579, 581], "q = (0, 0, 3/2)": [103, 103, 103, 103, 111, 111, 120, 120, 120, 120, 120, 120, 136, 136, 136, 136, 163, 163, 166, 166, 166, 166, 170, 170, 177, 177, 177, 177, 188, 188, 237, 237, 261, 261, 261, 261, 295, 295, 340, 340, 340, 340, 372, 372, 372, 372, 398, 398, 398, 398, 405, 405, 492, 492, 495, 495, 495, 495, 523, 523, 554, 554, 554, 554, 563, 563]}, "dispersion_cm-1": {"(ζ, 0, 0)": {"ζ = 0": [0, 0, 0, 94, 94, 112, 114, 119, 119, 121, 125, 125, 132, 142, 144, 144, 154, 154, 160, 160, 167, 168, 182, 186, 187, 200, 200, 211, 218, 222, 225, 237, 246, 258, 258, 288, 304, 308, 315, 315, 342, 350, 369, 369, 378, 378, 388, 388, 390, 397, 411, 414, 449, 477, 483, 485, 509, 514, 514, 525, 533, 533, 536, 545, 578, 595], "ζ = 3/4*": [80, 80, 89, 93, 109, 113, 113, 114, 118, 122, 127, 127, 130, 142, 143, 147, 150, 155, 161, 167, 167, 170, 173, 176, 178, 182, 187, 191, 194, 207, 230, 232, 239, 256, 277, 277, 299, 304, 321, 336, 341, 342, 371, 376, 379, 385, 385, 392, 398, 401, 407, 427, 475, 482, 490, 495, 503, 505, 508, 522, 538, 540, 547, 551, 576, 578], "ζ = 3/2": [76, 88, 88, 104, 106, 107, 108, 112, 116, 120, 128, 131, 134, 135, 145, 147, 148, 155, 160, 165, 169, 171, 176, 182, 184, 184, 184, 191, 192, 203, 229, 231, 240, 268, 270, 274, 292, 308, 315, 337, 342, 346, 360, 377, 378, 381, 394, 395, 400, 400, 407, 431, 476, 480, 491, 493, 497, 509, 511, 518, 537, 538, 547, 547, 579, 581]}, "(ζ, ζ, 0)": {"ζ = 0": [0, 0, 0, 94, 94, 112, 114, 119, 119, 121, 125, 125, 132, 142, 144, 144, 154, 154, 160, 160, 167, 168, 182, 186, 187, 200, 200, 211, 218, 222, 225, 237, 246, 258, 258, 288, 304, 308, 315, 315, 342, 350, 369, 369, 378, 378, 388, 388, 390, 397, 411, 414, 449, 477, 483, 485, 509, 514, 514, 525, 533, 533, 536, 545, 578, 595], "ζ = 1/3*": [59, 68, 91, 102, 105, 107, 109, 115, 119, 122, 127, 129, 133, 135, 138, 141, 151, 157, 166, 166, 169, 169, 178, 178, 185, 189, 189, 196, 198, 217, 227, 231, 242, 263, 266, 276, 294, 314, 314, 334, 338, 346, 361, 378, 379, 380, 388, 392, 401, 401, 405, 425, 469, 485, 490, 495, 504, 506, 511, 513, 530, 540, 546, 548, 579, 586], "ζ = 1/2": [76, 88, 88, 104, 106, 107, 108, 112, 116, 120, 128, 131, 134, 135, 145, 147, 148, 155, 160, 165, 169, 171, 176, 182, 184, 184, 184, 191, 192, 203, 229, 231, 240, 268, 270, 274, 292, 308, 315, 337, 342, 346, 360, 377, 378, 381, 394, 395, 400, 400, 407, 431, 476, 480, 491, 493, 497, 509, 511, 518, 537, 538, 547, 547, 579, 581]}, "(0, 0, ζ)": {"ζ = 0": [0, 0, 0, 94, 94, 112, 114, 119, 119, 121, 125, 125, 135, 142, 144, 144, 154, 154, 160, 160, 167, 167, 168, 186, 187, 187, 200, 200, 211, 218, 222, 244, 258, 258, 277, 288, 304, 304, 315, 315, 342, 342, 369, 369, 378, 378, 388, 388, 390, 411, 411, 437, 477, 483, 483, 485, 514, 514, 525, 525, 533, 533, 536, 545, 566, 578], "ζ = 3/4*": [68, 68, 96, 96, 99, 108, 113, 113, 121, 121, 126, 134, 136, 138, 138, 147, 151, 151, 163, 163, 165, 173, 173, 173, 174, 174, 190, 194, 198, 198, 236, 248, 252, 252, 271, 291, 291, 303, 327, 327, 345, 345, 376, 376, 385, 385, 387, 387, 398, 398, 404, 433, 473, 483, 483, 498, 502, 504, 504, 526, 526, 549, 558, 558, 558, 574], "ζ = 3/2": [103, 103, 103, 103, 111, 111, 120, 120, 120, 120, 120, 120, 136, 136, 136, 136, 163, 163, 166, 166, 166, 166, 170, 170, 177, 177, 177, 177, 188, 188, 237, 237, 261, 261, 261, 261, 295, 295, 340, 340, 340, 340, 372, 372, 372, 372, 398, 398, 398, 398, 405, 405, 492, 492, 495, 495, 495, 495, 523, 523, 554, 554, 554, 554, 563, 563]}}, "density_of_states": {"bin_width_cm-1": 40, "percent_of_modes": [0, 2, 11, 15, 16, 4, 6, 4, 6, 11, 4, 2, 10, 6, 4]}, "mean_frequency_cm-1": 287, "mean_frequency_by_element_cm-1": {"Sr": 144, "Tb": 156, "Rh": 250, "O": 387}, "debye_temperature_of_the_mean_frequency_K": 551, "widest_gap_cm-1": 12, "branch_groups": [{"branches": 42, "range_cm-1": [0, 350], "kinetic_energy_percent": {"Sr": 43, "O": 33, "Tb": 14, "Rh": 11}}, {"branches": 10, "range_cm-1": [360, 437], "kinetic_energy_percent": {"O": 93}}, {"branches": 14, "range_cm-1": [449, 595], "kinetic_energy_percent": {"O": 93}}], "zero_point_energy_meV_per_atom": 53.4, "vibrational_free_energy_meV_per_atom": {"50 K": 53, "100 K": 51, "200 K": 40, "298 K": 20, "600 K": -80, "1000 K": -269}, "vibrational_entropy_J_per_K_mol_atoms": {"50 K": 1.5, "100 K": 6.1, "200 K": 15.6, "298 K": 23.2, "600 K": 39.0, "1000 K": 51.3}, "isochoric_heat_capacity_J_per_K_mol_atoms": {"50 K": 3.7, "100 K": 9.9, "200 K": 17.4, "298 K": 20.8, "600 K": 23.7, "1000 K": 24.5}, "isochoric_specific_heat_at_298_K_J_per_g_K": 0.368, "mean_on_site_force_constant_N_per_m": {"Sr": 118, "Tb": 298, "Rh": 484, "O": 156}, "rms_displacement_along_one_axis_at_298_K_Å": {"Sr": 0.075, "Tb": 0.063, "Rh": 0.056, "O": 0.082}, "rms_displacement_along_one_axis_at_0_K_Å": {"Sr": 0.038, "Tb": 0.029, "Rh": 0.03, "O": 0.057}, "rms_displacement_by_axis_at_298_K_Å": {"Sr": {"c": 0.074, "perpendicular to c": 0.075}, "Tb": {"c": 0.057, "perpendicular to c": 0.065}, "Rh": {"c": 0.052, "perpendicular to c": 0.058}, "O": {"c": 0.074, "perpendicular to c": 0.085}}}, "ground_state": {"method": "r²SCAN", "program": "our DFT code", "energy_above_hull_meV_per_atom": 0, "magnetic_order_without_4f_moments": "none"}, "notes_on_the_results": {"notes": ["The zone's boundary is listed only where a wave doubles the cell. The softest mode there has 39% of its kinetic energy on Sr, 35% on Tb, 14% on O and 11% on Rh, and moves the atoms mostly perpendicular to c. Tb moves furthest."]}, "run_times": {"this_property": ["Our DFT code, r²SCAN single point (22 atoms, 4×4×4 k-mesh): 18 s on 4 vCPUs (AMD EPYC).", "Our DFT code, r²SCAN single point, 56 runs: from 11 s (22 atoms, 4×4×4 k-mesh) to 41 s (44 atoms, 32 k-points) on 16 vCPUs (AMD EPYC), summing to 25 min.", "Our DFT code, r²SCAN DFPT permittivity and Born charges with their ground state (22 atoms, 54 k-points, 96-point k-mesh for the field's response in a reduced basis): 2.8 min on 16 vCPUs (AMD EPYC).", "phonopy, phonon spectrum and thermal properties from given force constants (22 atoms): 4 s on 4 vCPUs (AMD EPYC).", "phonopy, phonon density of states from given force constants (22 atoms): 2 s on 4 vCPUs (AMD EPYC).", "phonopy, phonon dispersion from given force constants (22 atoms): 2 s on 4 vCPUs (AMD EPYC).", "Together these used 7.6 vCPU-hours."]}}